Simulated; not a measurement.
{"property": "energy of a planar fault", "host": "InAs", "host_structure": "wurtzite", "fault": "extrinsic stacking fault on (0 0 0 1)", "series": ["The extrinsic stacking fault on (0 0 0 1) in wurtzite crystals", "Planar faults in wurtzite InAs"], "definition": "The energy is the excess over the perfect crystal, for each unit of the fault's area. A negative energy means that the faulted crystal lies below the perfect one.", "method": "r²SCAN, with plane waves and PAW, in a periodic cell of 30 atoms with no vacuum, and one fault in its 53 Å. The stacking defines the structure, so none was searched for. The atoms and the cell relaxed along the normal, keeping the threefold symmetry. The plane waves faded out smoothly about a cutoff of 390 eV, with Gaussian smearing of 0.01 eV, and energies are taken to zero width. It was relaxed on 6×6×1 k-points, and its energy is on 11×11×1. The DFT code's search for lower electronic states ran on each final structure, and included magnetic ones. HSE06, PBEsol and LDA repeated it as single points on r²SCAN's structures, at 300, 300 and 300 eV. The structures were scaled by 0.996 for PBEsol and 0.986 for LDA, which brings the pure host to that functional's own volume. HSE06 took the coarser mesh, and its energies add r²SCAN's change from that to the finer one. TASK gave band edges alone. There is no spin–orbit coupling, and no vibration or temperature. Neighbours are listed out to 3.22 Å, or to 1.22 times the nearest one's distance if that is more.", "known_errors": "Against measured intrinsic, I2 and single Shockley faults in 20 semiconductors, the median error was 10% (6 mJ/m²) in r²SCAN, 11% in HSE06, 18% in PBEsol and 29% in LDA. r²SCAN missed by a factor of 1.7 to 4.6 in ZnO, where it was low, and in GaN, InN, BeO, ZnS and ZnSe, where it was high. Other stackings' energies weren't checked. Cells half as long again moved 14 faults' energies by 1.2 mJ/m² (0.5%) on average, and at most by 9 (2.5%).", "fault_energy_mJ_per_m2": {"r2SCAN": -44.7, "HSE06": -40.5, "PBEsol": -47.9, "LDA": -53.4}, "agreement": "The methods agree on the sign. They span 12.9, or 28% of their mean size.", "band_edges": {"about": "These are one-electron levels of the repeated cell, with no exciton. Each shift is from the perfect crystal's edge, aligned by the atoms' potentials midway between faults, and a narrowing over the gap means that the bands overlap. r²SCAN looked for the edges at the crystal's valleys and along lines of the plane's zone, and the other functionals took its best k-points, which are in the cell's first two reciprocal vectors. A share is a level's within 10 Å of a fault's middle, where 40% of the atoms lie. A level that the fault binds weakly or repels depends on the faults' spacing, and on the field that their steps of potential leave between them. A shift away from the gap comes from the repetition, and a lone fault has none. Against 12 measured falls of an exciton's energy at stacking faults, HSE06's narrowing had a median error of 23% (0.03 eV). It was within 15% for six of seven faults in 4H-SiC and 78% too large for the (4,1) fault, and 31 to 52% too small in GaN, ZnO and GaAs. Other boundaries' levels weren't checked. Cells half as long again moved five narrowings by 0.02 eV (14%) on average, and more than doubled 3C-SiC's, which is polar.", "HSE06": {"perfect_gap_eV": 0.395, "narrowing_eV": 0.012, "last_filled_level": {"shift_eV": -0.007, "share_near_a_fault": 0.25, "k_in_the_plane": [0.0, 0.0]}, "first_empty_level": {"shift_eV": -0.019, "share_near_a_fault": 0.43, "k_in_the_plane": [0.0, 0.0]}}, "r2SCAN": {"perfect_gap_eV": 0.139, "narrowing_eV": 0.014, "last_filled_level": {"shift_eV": -0.006, "share_near_a_fault": 0.25, "k_in_the_plane": [0.0, 0.0]}, "first_empty_level": {"shift_eV": -0.02, "share_near_a_fault": 0.43, "k_in_the_plane": [0.0, 0.0]}}, "TASK": {"perfect_gap_eV": 0.74, "narrowing_eV": 0.017, "last_filled_level": {"shift_eV": -0.005, "share_near_a_fault": 0.28, "k_in_the_plane": [0.0, 0.0]}, "first_empty_level": {"shift_eV": -0.022, "share_near_a_fault": 0.44, "k_in_the_plane": [0.0, 0.0]}}, "agreement_on_the_narrowing": "The methods agree on the sign. They span 0.005, or 35% of their mean size."}, "rise_in_an_electron's_potential_energy_across_the_fault_towards_the_cation_face_eV": {"r2SCAN": -0.033, "HSE06": -0.038, "PBEsol": -0.022, "LDA": -0.016}, "at_the_fault_r2SCAN": {"energy_for_each_cell_of_the_plane_meV": -44.9, "area_of_that_cell_ang2": 16.09, "on_the_coarser_mesh_mJ_per_m2": -43.5, "expansion_along_the_normal_ang": -0.035, "before_relaxing_mJ_per_m2": -43.8, "layers_by_cubic_or_hexagonal_stacking": "hhhhhhccchhhhhh", "nearest_inequivalent_atoms": [{"element": "In", "height_ang": -4.86, "stacking": "cubic", "neighbours_ang": "4 As at 2.642", "bader_charge_e": 0.85}, {"element": "As", "height_ang": -2.21, "stacking": "cubic", "neighbours_ang": "4 In at 2.642", "bader_charge_e": -0.84}, {"element": "In", "height_ang": -1.33, "stacking": "cubic", "neighbours_ang": "3 As at 2.641, 1 As at 2.646", "bader_charge_e": 0.85}, {"element": "As", "height_ang": 1.32, "stacking": "cubic", "neighbours_ang": "3 In at 2.641, 1 In at 2.646", "bader_charge_e": -0.84}, {"element": "In", "height_ang": 2.21, "stacking": "cubic", "neighbours_ang": "4 As at 2.642", "bader_charge_e": 0.85}, {"element": "As", "height_ang": 4.85, "stacking": "cubic", "neighbours_ang": "4 In at 2.643", "bader_charge_e": -0.85}]}, "perfect_crystal_r2SCAN": {"space_group": "P6_3mc (186)", "unstrained_cell_to_which_the_indices_refer": {"a_ang": 4.311, "b_ang": 4.311, "c_ang": 7.084, "alpha": 90.0, "beta": 90.0, "gamma": 120.0}, "bulk_modulus_at_fixed_shape_and_sites_GPa": 57, "unstrained_gap_eV": 0.14, "atoms": [{"element": "As", "neighbours_ang": "3 In at 2.643, 1 In at 2.652", "bader_charge_e": -0.86}, {"element": "In", "neighbours_ang": "3 As at 2.643, 1 As at 2.652", "bader_charge_e": 0.86}]}, "structure_r2SCAN": {"space_group": "P3m1 (156)", "cell_ang": [[4.311, 0.0, 0.0], [2.155, 3.733, 0.0], [0.0, 0.0, 53.098]], "atoms_ang": ["In 0.000 0.000 0.018", "As 0.000 0.000 2.670", "In 4.311 2.489 3.560", "As 4.311 2.489 6.213", "In 0.000 0.000 7.102", "As 0.000 0.000 9.755", "In 4.311 2.489 10.645", "As 4.311 2.489 13.297", "In 0.000 0.000 14.187", "As 0.000 0.000 16.839", "In 4.311 2.489 17.729", "As 4.311 2.489 20.382", "In 0.000 0.000 21.267", "As 0.000 0.000 23.912", "In 2.155 1.244 24.797", "As 2.155 1.244 27.443", "In 4.311 2.489 28.328", "As 4.311 2.489 30.973", "In 0.000 0.000 31.863", "As 0.000 0.000 34.516", "In 4.311 2.489 35.406", "As 4.311 2.489 38.058", "In 0.000 0.000 38.948", "As 0.000 0.000 41.600", "In 4.311 2.489 42.490", "As 4.311 2.489 45.142", "In 0.000 0.000 46.032", "As 0.000 0.000 48.685", "In 4.311 2.489 49.574", "As 4.311 2.489 52.227"]}, "run_times": ["r²SCAN relaxation of the perfect crystal, in the DFT code (4 atoms): 15 s on 8 vCPUs (AMD EPYC).", "r²SCAN relaxation of a fault, with single points of it and of the perfect crystal, in the DFT code (30 atoms): 134 s on 16 vCPUs (AMD EPYC).", "HSE06 single points on r²SCAN's structures, in the DFT code (30 atoms): 549 s on 16 vCPUs (Intel Xeon).", "PBEsol search for the perfect crystal's volume, in the DFT code (4 atoms): 21 s on 8 vCPUs (Intel Xeon).", "PBEsol single points on r²SCAN's structures, in the DFT code (30 atoms): 102 s on 16 vCPUs (Intel Xeon).", "LDA search for the perfect crystal's volume, in the DFT code (4 atoms): 19 s on 8 vCPUs (Intel Xeon).", "LDA single points on r²SCAN's structures, in the DFT code (30 atoms): 120 s on 16 vCPUs (Intel Xeon).", "TASK single points on r²SCAN's structures, in the DFT code (30 atoms): 179 s on 16 vCPUs (AMD EPYC)."]}